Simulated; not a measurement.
{"formula": "WAlGe", "space_group": "I4mm", "property": "relaxed structure and formation energy", "method": {"name": "r²SCAN", "program": "our DFT code", "known_error": "On alloys and other crystals with few anions or none in our tests, it missed measured formation enthalpies by 0.05 eV per atom and volumes by 1.5% on average. Its competing phases and elements may have used any of our builds. Put on one zero, their energies agreed within 0.13 meV per atom in nine of ten, but about one magnetic run in fifty ended in another state."}, "notes": ["A learned potential took the relaxation's first steps, and DFT finished it. No distortion of lower symmetry was looked for, except any that an order of spins or orbitals brings, so the crystal may be unstable against one.", "The values with spin–orbit coupling rest on a further run, with no atom moved. All the others leave it out. In our tests on six compounds, our DFT code and VASP differed by 0.01 eV per atom on average in the coupling's effect on the formation energy.", "The hull is built from a list of measured and predicted phases of these elements, in the same method. Most of those were relaxed by a learned potential and then loosely by DFT, which in a few left the potential's cell as it was.", "In our tests the cohesive energies of 22 transition metals missed by 0.4 eV per atom on average, and a compound carries its elements' errors in proportion.", "The states at the Fermi level are averaged over about 0.1 eV.", "The formation energy is relative to bcc W, fcc Al and diamond Ge."], "values": {"formation_energy_eV_per_atom": -0.011, "energy_above_hull_meV_per_atom": 84, "cohesive_energy_eV_per_atom": 5.16, "band_gap_eV": 0.0, "states_at_fermi_level_per_eV_per_atom": 0.45, "unenhanced_sommerfeld_coefficient_mJ_per_K2_per_mol_of_atoms": 1.06, "density_g_per_cm3": 10.47, "volume_Å3_per_atom": 14.99, "magnetic_order": "none", "formation_energy_with_spin_orbit_eV_per_atom": 0.001, "band_gap_with_spin_orbit_eV": 0.0, "states_at_fermi_level_with_spin_orbit_per_eV_per_atom": 0.42, "dimensions_of_bonding": 3, "is_polar": true, "nearest_neighbours_Å": {"W–Ge": 2.66, "Al–Ge": 2.72}, "neighbours": {"W": "5 Ge (4 at 2.66 and 1 at 2.89 Å), 5 Al (4 at 2.73 and 1 at 2.76 Å) and 4 W at 3.27 Å", "Al": "5 Ge (4 at 2.72 and 1 at 2.78 Å) and 5 W (4 at 2.73 and 1 at 2.76 Å)", "Ge": "5 W (4 at 2.66 and 1 at 2.89 Å) and 5 Al (4 at 2.72 and 1 at 2.78 Å)"}, "shortest_distances_of_other_pairs_Å": {"Al–Al": 3.27, "Ge–Ge": 3.27}, "lowest_mixture_of_other_formulas": [{"formula": "W3Al8", "space_group": "C2/m", "share_of_atoms": 0.349, "formation_energy_eV_per_atom": -0.2, "structure_is_by_analogy": true}, {"formula": "Ge", "share_of_atoms": 0.333}, {"formula": "W3Al", "space_group": "Pm-3n", "share_of_atoms": 0.318, "formation_energy_eV_per_atom": -0.082, "structure_is_by_analogy": true}], "energy_above_that_mixture_meV_per_atom": 84}, "structure": {"cell": {"a": 3.267, "c": 8.423}, "sites": [["W", "2a", 0, 0, 0], ["Al", "2a", 0, 0, 0.3271], ["Ge", "2a", 0, 0, 0.657]], "relaxed_in": "r²SCAN", "before_relaxation": {"source": "a calculated one from the Alexandria database", "space_group": "I4mm", "cell": {"a": 3.292, "c": 8.486}, "sites": [["W", "2a", 0, 0, 0], ["Al", "2a", 0, 0, 0.328], ["Ge", "2a", 0, 0, 0.6576]]}}, "notes_on_the_results": {"notes": ["Another structure of this formula, one built by analogy with a form of MoAlGe, in space group P3_212, lies 64 meV per atom below the crystal. That structure has a formation energy of −0.076 eV per atom and 14.9 Å³ per atom, and is listed with 9 atoms in its primitive cell. On its own mesh of k-points, that structure's gap is zero in r²SCAN.", "No lower state came from starting with parallel or opposed spins."]}, "run_times": {"relaxation_and_ground_state": ["The learned potential PET-MAD, first guess at the structure, which DFT may not use (3 atoms): 11 s on 4 vCPUs (Intel Xeon).", "Our DFT code, r²SCAN single point, 9 runs: from 8 s (3 atoms, 200 k-points, spin-polarised) to 27 s (6 atoms, 512 k-points, spin-polarised, light settings) on 4 vCPUs (Intel Xeon), summing to 2.1 min.", "Our DFT code, r²SCAN relaxation (3 atoms, 864 k-points, 6 steps): 14 s on 4 vCPUs (Intel Xeon).", "Our DFT code, r²SCAN relaxation (3 atoms, 4,608 k-points, 4 steps): 6 s on 16 vCPUs (AMD EPYC).", "Our DFT code, r²SCAN single point with band energies (3 atoms, 972 k-points, bands at 387 k-points): 20 s on 4 vCPUs (Intel Xeon).", "Our DFT code, r²SCAN single point with density of states (3 atoms, 3,087 k-points): 26 s on 4 vCPUs (Intel Xeon).", "Our DFT code, r²SCAN+SOC single point with density of states (3 atoms, 3,087 k-points): 10 s on 16 vCPUs (Intel Xeon).", "Together these used 18 vCPU-minutes."]}}